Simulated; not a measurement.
{"formula": "AlHf4N3", "space_group": "P6_3/mmc", "property": "electric field gradients and quadrupole couplings", "method": {"name": "r²SCAN", "program": "dft", "known_error": "In our tests on 74 crystals, 83 quadrupole couplings of various elements lay typically 10% from the measured ones, and within 25% four times in five, though small ones can be far off."}, "notes": ["The gradients are for atoms at rest. Vzz is the tensor's principal value of largest size. A coupling is the size of eQVzz/h, for the isotope's tabulated quadrupole moment Q (Stone, IAEA, INDC(NDS)-0833, 2021). A site's number counts its element's sites in the structure's order.", "Spin–orbit coupling is left out, which can move the gradients at and beside Hf. In our tests it moved some heavy elements' by next to nothing, and Bi's in Bi₂Se₃ by over half."], "caution": "Some of these results are doubtful; see the notes after them.", "structure": {"cell": {"a": 3.187, "c": 24.76}, "sites": [["Al", "2c", "1/3", "2/3", 0.25], ["Hf", "4e", 0, 0, 0.1578], ["Hf", "4f", "1/3", "2/3", 0.0549], ["N", "2a", 0, 0, 0], ["N", "4f", "1/3", "2/3", 0.6048]], "relaxed_in": "r²SCAN", "starting_structure": "a calculated one, made by putting other elements into a structure from the Materials Project or the Crystallography Open Database and relaxing it with the learned potential PET-OMat"}, "values": {"sites": {"Al": {"Vzz_1e21_V_per_m2": -4.44, "asymmetry": 0.0, "Vzz_axis": "along c", "isotope": "27Al", "quadrupole_coupling_size_MHz": 15.7, "highest_NQR_line_MHz": 4.72}, "Hf1": {"Vzz_1e21_V_per_m2": 7.87, "asymmetry": 0.0, "isotope": "177Hf", "quadrupole_coupling_size_MHz": 642, "highest_NQR_line_MHz": 137}, "Hf2": {"Vzz_1e21_V_per_m2": -0.46, "asymmetry": 0.0, "isotope": "177Hf", "quadrupole_coupling_size_MHz": 37.2, "highest_NQR_line_MHz": 7.97}, "N1": {"Vzz_1e21_V_per_m2": -0.33, "asymmetry": 0.0, "isotope": "14N", "quadrupole_coupling_size_MHz": 0.162, "highest_NQR_line_MHz": 0.122}, "N2": {"Vzz_1e21_V_per_m2": -0.02}}}, "ground_state": {"method": "r²SCAN", "program": "dft", "energy_above_hull_meV_per_atom": 21, "magnetic_order": "none"}, "notes_on_the_results": {"notes": ["By Löwdin's projections, Al's p orbital along the axis of Vzz holds 1.01 electrons, and the two across it 0.65 each on average. These counts move charge from anions to cations, so they compare only between sites with like neighbours, and to about 0.03 electron. In our tests such counts followed large changes of a gradient, but not always those of about 10%.", "At Hf1, Hf2, N1 and N2, a coarser mesh of k-points may change the gradient by up to a quarter, or by 0.04 × 10²¹ V/m² where it is small.", "At N2 the asymmetry comes out as 0.00, and 14N's coupling and highest NQR line as 0.012 and 0.009 MHz. Only Vzz is given as a value, and it shows only that the gradient is near zero, since in a metal so small a one may be mostly the k-mesh's noise."]}, "run_times": {"this_property": ["r²SCAN single point with electric field gradients (16 atoms, 1,200 k-points): 12 s on 16 vCPUs (AMD EPYC).", "r²SCAN single point with electric field gradients (16 atoms, 512 k-points): 30 s on 4 vCPUs (AMD EPYC).", "r²SCAN single point (16 atoms, 512 k-points): 49 s on 4 vCPUs (AMD EPYC).", "Together these used 8.5 vCPU-minutes."]}}